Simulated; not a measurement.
{"formula": "LuCu6O8Br", "space_group": "Fm-3m", "property": "optical response and colour of a metal", "method": {"name": "r²SCAN", "program": "dft", "known_error": "In our tests on 21 metals, its reflectance near 633 nm missed the measured one by 4 percentage points in the median, but by 19 to 28 in copper, TiN and AuAl₂, and in an earlier test by 38 in VN."}, "notes": ["The spectrum is that of independent particles, without local fields or spin–orbit coupling. The free electrons' damping isn't calculated, but taken as 0.1 eV. The transitions between bands are smeared by 0.1 eV, and their lifetimes, which would smooth peaks and dips, are left out.", "A reflectance is a flat surface's at normal incidence, and the colour is that of its mirror reflection in daylight. They and ε are means over polarisations. The film is free-standing and has that mean ε, and the sunlight is AM1.5G. The sphere is far smaller than the wavelength, and a value for a range is a mean over photon energy. The dip is the lowest clear local minimum from 390 to 750 nm, and its place is only rough.", "The lowest plasmon is taken as the first energy at which ε₁ rises through zero with an ε₂ under 2, or under 5 if that zero is sharp. The strongest peak of energy loss can lie far higher. Over 8 eV ε₁ often grazes zero, so the plasmon can be many eV wide, and another zero could have counted. Its energy hasn't been tested against measurement.", "The remaining notes are on the crystal's structure and ground state.", "Without a U, r²SCAN can turn an insulating oxide or halide with moments into a metal.", "r²SCAN can give a metal moments that are too large, or that the real one lacks, and can choose the wrong order."], "caution": "Some of these results are doubtful; see the notes after them.", "values": {"unscreened_plasma_energy_of_free_electrons_eV": 1.28, "polarisation_of_plasmon_and_onset": "in the direction in which the crystal conducts best", "lowest_plasmon_eV": 12.71, "interband_onset_eV": null, "reflectance_percent": {"450 nm": 28, "550 nm": 26, "633 nm": 30, "650 nm": 30}, "permittivity_at_633_nm": {"ε1": 3.8, "ε2": 6.9}, "dip_in_reflectance": {"wavelength_nm": 570, "reflectance_percent": 25}, "interband_ε2": {"0.5 eV": 14, "0.75 eV": 11, "1 eV": 6.3, "1.25 eV": 3.9, "1.5 eV": 5.4, "2 eV": 6.4, "3 eV": 4.4, "5 eV": 2.0}, "colour_CIELAB": {"L*": 59, "a*": 1, "b*": -1, "C*": 1}, "sunlight_absorbed_by_an_opaque_piece_percent": 72, "daylight_through_a_10_nm_film_percent": 56, "width_of_hyperbolic_range_eV": null, "absorption_of_a_small_sphere_in_water_um2_per_um3": {"400 to 700 nm": 20, "700 to 1350 nm": 7.1}, "mean_interband_ε2_from_800_to_2500_nm": 7.6}, "structure": {"cell": {"a": 9.16}, "sites": [["Lu", "4a", 0, 0, 0], ["Cu", "24d", 0, 0.25, 0.25], ["Br", "4b", 0.5, 0.5, 0.5], ["O", "32f", 0.1434, 0.1434, 0.1434]], "relaxed_in": "r²SCAN", "starting_structure": "a guess, made by putting other elements into another crystal's structure, and relaxing or resizing it with learned potentials"}, "ground_state": {"method": "r²SCAN", "program": "dft", "energy_above_hull_meV_per_atom": 0, "magnetic_order": "ferrimagnetic"}, "notes_on_the_results": {"notes": ["The free electrons' plasma energy is 1.28 eV (1.6 at 45° from a, 1.1 at 45° from b and 1.0 along c). The plasmon is given for light polarised in the direction in which the crystal conducts best. That polarisation's ε₁ first rises through zero at 0.34 eV, but with an ε₂ of 23 that is too damped to count as a plasmon. The lowest zero that is sharp, or has little loss, is the plasmon at 12.71 eV.", "Up to 8 eV, the mean ε₂ of the transitions between bands has local peaks of 14 at 0.5 eV, 7.4 at 1.8 eV and 4.3 at 6.6 eV. For light polarised in the direction in which the crystal conducts best, the ε₂ of the transitions between bands is already over 1 at 0.3 eV, the lowest energy that is looked at, so no onset is given. A clear window, in which it stays under 1 just above the plasmon, is looked for only where the plasmon lies under 5 eV.", "At 633 nm, depending on the polarisation, the reflectance runs from 27 to 34%, a contrast of 7 points.", "Between 0.5 and 5 eV, a small sphere of it in water absorbs with its most prominent peak at 3.60 eV, where its cross-section for each volume is 35 μm² per μm³ and ε is 0.99 + 3.2i for the polarisation that absorbs most. The sphere's plasmon needs ε₁ near −3.5 and a small ε₂.", "From 0.97 eV to 1.09 eV, ε₁ is negative for one polarisation and positive for another. But to count as hyperbolic it has to be larger in size than ε₂ in both, and no such range is 0.05 eV wide. Within that stretch it comes nearest at 1.04 eV, where ε is −0.64 + 8.3i at 45° from a and 4.8 + 3.6i along c.", "r²SCAN puts the filled d bands of Cu too high, so any transitions from them begin too low, in a true metal by some tenths of an eV. These are the figures of the magnetic order that is given, and can change much with that order. The plasma energy and colour can be far off if the moments are false. Its magnetic order, with its orbitals, has less symmetry than the structure, and so adds to any difference between polarisations. Domains, or warmth, would average that part out.", "The order of its spins splits polarisations that the structure makes alike, so its contrast between polarisations and any hyperbolic range may owe something to that order, and aren't given as values.", "The remaining notes are on the crystal's structure and ground state.", "In its magnetic order, a distortion strains the crystal by up to 0.3% and shifts atoms by up to 0.03 Å, which is averaged out in the structure that is given."]}, "run_times": {"this_property": ["r²SCAN single point with independent-particle optics (16 atoms, 8×8×8 k-mesh, 166 bands, k·p interpolation between the k-points, spin-polarised): 2.8 min on 16 vCPUs (Intel Xeon)."]}}